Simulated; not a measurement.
{"formula": "K2Cr2SnS6", "space_group": "C2/m", "property": "refractive index and optical absorption", "method": {"name": "r²SCAN by independent particles, moved to HSE06's gap, without excitons, local fields, phonons or spin–orbit coupling", "program": "dft", "known_error": "We have no test on magnets, and in our tests on 54 other crystals with direct gaps over 1.2 eV, it missed the refractive index measured below the gap by 3% on average."}, "notes": ["In a magnet one shift for all transitions is crude, and those within an ion's own shell, which colour many such crystals, are missing.", "HSE06 can open a false gap in a magnetic chalcogenide, pnictide or intermetallic compound of V, Cr, Fe, Co or Ni that is really a metal, or make a real gap far too wide: in one of our tests three times the measured one.", "The onsets share the error of HSE06's gap. In our tests on 44 magnetic insulators of 3d metals, HSE06 missed the measured gap, mostly an edge of absorption, by 0.7 eV on average, and was usually too wide.", "The remaining notes are on the crystal's structure and ground state.", "r²SCAN can choose the wrong magnetic order, or give one to a crystal that really has none."], "caution": "The crystal's structure or ground state is in some doubt; see the notes after the results.", "values": {"refractive_index_at_long_wavelengths": 2.44, "electronic_permittivity": 5.96, "refractive_index_at_589_nm": 2.66, "refractive_index_at_589_nm_by_polarisation": {"perpendicular to the ab plane": 2.37, "along b": 2.8, "along a": 2.8}, "birefringence_at_long_wavelengths": 0.292, "birefringence_at_589_nm": 0.431, "abbe_number": 6.9, "onset_of_direct_absorption_at_1_per_μm_eV": 2.8, "onset_above_band_gap_eV": 0.19, "onset_of_direct_absorption_at_10_per_μm_eV": 3.03, "direct_absorption_at_589_nm_per_μm": 0, "efficiency_of_an_ideal_solar_cell_0.5_μm_thick_by_direct_absorption_percent": 6.4}, "structure": {"cell": {"a": 6.255, "b": 10.884, "c": 7.7, "beta": 105.17}, "sites": [["K", "4g", 0, 0.1641, 0], ["Cr", "4h", 0, 0.3329, 0.5], ["Sn", "2c", 0, 0, 0.5], ["S", "4i", 0.289, 0, 0.3185], ["S", "8j", 0.2321, 0.1742, 0.6794]], "relaxed_in": "r²SCAN", "starting_structure": "a calculated one from the Alexandria database"}, "ground_state": {"method": "r²SCAN", "program": "dft", "energy_above_hull_meV_per_atom": 0, "magnetic_order": "antiferromagnetic"}, "notes_on_the_results": {"notes": ["Every transition is moved up by 0.63 eV, which makes the least direct gap 2.80 eV, as in HSE06. The band gap in HSE06 is 2.61 eV, and without phonons nothing is absorbed between the two.", "The transition across r²SCAN's least direct gap is weak: its Kane energy 2|p|²/m is 0.20 eV, as a mean over polarisations. That is summed over the 2 transitions within about 0.03 eV of the lowest. The first transition at that point whose mean Kane energy is 1 eV or more lies 1.47 eV higher.", "Some polarisation reaches 1 per μm at 2.80 eV, and at 3.05 eV all of them do, a spread of 0.24 eV. The first polarisation lies at 5° from a and the last nearly perpendicular to the ab plane, 79° apart.", "Up to 10 eV, the mean ε₂, smoothed by 0.1 eV, has peaks of 7.0 at 3.6 eV, 6.8 at 5.1 eV and 7.5 at 6.7 eV.", "Sunlight (AM1.5G) offers 4.9 mA/cm² above the band gap of 2.61 eV, of which a film 500 nm thick on a mirror, with no reflection at its front, absorbs 3.0 by direct transitions. With only the radiative loss of a perfect absorber with that gap, a film's efficiency would be 6.4%.", "The remaining notes are on the crystal's structure and ground state.", "Without a U, the gap in r²SCAN of a compound with moments on an open d shell can be several times too narrow."]}, "run_times": {"this_property": ["HSE06 single point with band energies (22 atoms, 18 k-points, bands at 6 k-points, spin-polarised): 31 s on 16 vCPUs (AMD EPYC).", "r²SCAN single point with independent-particle optics (22 atoms, 80 k-points, 20-point k-mesh for the optics, 210 bands, k·p interpolation between the k-points, spin-polarised): 1.7 min on 16 vCPUs (Intel Xeon).", "r²SCAN single point with independent-particle optics (22 atoms, 80 k-points, 1 k-point for the optics, 57 empty bands, spin-polarised): 65 s on 16 vCPUs (Intel Xeon).", "Together these used 53 vCPU-minutes."]}}